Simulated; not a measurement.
{"formula": "CsGdZnTe2Se", "space_group": "Cmcm", "property": "band gap", "method": {"name": "HSE06, without phonons or spin–orbit coupling, but for the values that name the coupling", "program": "dft", "known_error": "In our tests on 150 semiconductors to which it gave 1 to 4 eV, HSE06 missed the measured gap by 0.3 eV on average, and was up to about 1 eV too narrow in ionic ones."}, "notes": ["Whether the gap is direct is judged in the zone of the magnetic cell, which is twice as large as the crystal's primitive cell and folds its bands.", "That is with the moments along c, and is only an estimate, since a magnet's band edges may be other states in the two methods.", "The remaining notes are on the crystal's structure and ground state.", "r²SCAN+rVV10 can choose the wrong magnetic order, or give one to a crystal that really has none."], "caution": "The crystal's structure or ground state is in some doubt; see the notes after the results.", "structure": {"cell": {"a": 4.321, "b": 16.365, "c": 11.286}, "sites": [["Cs", "4c", 0, 0.2708, 0.25], ["Gd", "4a", 0, 0, 0], ["Zn", "4c", 0, 0.5428, 0.25], ["Te", "8f", 0, 0.3705, 0.555], ["Se", "4c", 0, 0.9549, 0.25]], "relaxed_in": "r²SCAN+rVV10", "starting_structure": "a calculated one from the Open Quantum Materials Database"}, "values": {"band_gap_eV": 2.08, "gap_type": "direct", "least_direct_gap_eV": 2.08, "band_gap_with_spin_orbit_eV": 1.93}, "ground_state": {"method": "r²SCAN+rVV10", "program": "dft", "energy_above_hull_meV_per_atom": 3, "band_gap_eV": 1.7, "band_gap_with_spin_orbit_eV": 1.55, "magnetic_order": "antiferromagnetic"}, "notes_on_the_results": {"notes": ["The gap with spin–orbit coupling is HSE06's, less the 0.15 eV that the coupling takes from the gap in r²SCAN+rVV10 on this structure.", "The remaining notes are on the crystal's structure and ground state.", "The ground state's band edges weren't searched for again with spin–orbit coupling, so its gap with that may be too wide."]}, "run_times": {"this_property": ["HSE06 single point with band energies (24 atoms, 8 k-points, bands at 4 k-points, spin-polarised): 2.7 min on 32 vCPUs (Intel Xeon).", "PBEsol+U single point (24 atoms, 4 k-points, spin-polarised): 27 s on 4 vCPUs (Intel Xeon).", "HSE06 single point (24 atoms, 8 k-points, spin-polarised): 40 s on 32 vCPUs (Intel Xeon).", "Together these used 1.8 vCPU-hours."]}}